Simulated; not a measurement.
{"formula": "C3HClS3", "space_group": "P2_1/c", "property": "band gap", "method": {"name": "HSE06, without phonons or spin–orbit coupling, but for the values that name the coupling", "program": "dft", "known_error": ""}, "notes": ["Coordinates of k are in the reciprocal axes of the conventional cell."], "structure": {"cell": {"a": 3.94, "b": 10.646, "c": 13.51, "beta": 96.09}, "sites": [["C", "4e", 0.1101, 0.1516, 0.3932], ["C", "4e", 0.1176, 0.2046, 0.4838], ["C", "4e", 0.2068, 0.6353, 0.6353], ["H", "4e", 0.2196, 0.0617, 0.3771], ["S", "4e", 0.0768, 0.6499, 0.509], ["S", "4e", 0.0904, 0.7372, 0.2038], ["S", "4e", 0.415, 0.5115, 0.6844], ["Cl", "4e", 0.3035, 0.1385, 0.5921]], "relaxed_in": "r²SCAN+rVV10", "starting_structure": "a measured one from the Crystallography Open Database"}, "values": {"band_gap_eV": 3.02, "gap_type": "direct", "valence_top_at": "zone-boundary point k = (0.5, 0, 0)", "conduction_bottom_at": "zone-boundary point k = (0.5, 0, 0)", "least_direct_gap_eV": 3.02, "band_gap_with_spin_orbit_eV": 3.02}, "ground_state": {"method": "r²SCAN+rVV10", "program": "dft", "energy_above_hull_meV_per_atom": 301, "band_gap_eV": 2.36, "magnetic_order": "none"}, "notes_on_the_results": {"notes": ["The valence bands are as high at a point near k = (0.35, 0, −0.34), to within 0.01 eV.", "Spin–orbit coupling doesn't change the gap in r²SCAN on this structure, and so is taken not to change HSE06's.", "The remaining notes are on the crystal's structure and ground state.", "Its volume ends 6% smaller than in the measured structure from which it began. The calculation leaves out thermal and zero-point expansion."]}, "run_times": {"this_property": ["HSE06 single point with band energies (32 atoms, 24 k-points, bands at 5 k-points): 19 s on 32 vCPUs (AMD EPYC).", "r²SCAN single point (32 atoms, 20 k-points): 21 s on 4 vCPUs (Intel Xeon).", "r²SCAN single point (32 atoms, 84 k-points): 17 s on 16 vCPUs (Intel Xeon).", "r²SCAN single point with band energies, 3 runs (32 atoms, 20 k-points): from 7 s (bands at 28 k-points) to 10 s (bands at 63 k-points) on 16 vCPUs (AMD EPYC), summing to 24 s.", "r²SCAN+SOC single point with band energies (32 atoms, 20 k-points, with a search for the band edges over many further k-points): 18 s on 16 vCPUs (Intel Xeon).", "Together these used 27 vCPU-minutes.", "Of these, the runs added for a study of the band edges with spin–orbit coupling (methods run: r²SCAN, r²SCAN+SOC) used 17 vCPU-minutes.", "A calculation may also rest on runs that weren't added for it."]}}